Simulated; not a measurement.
{"formula": "SrFe2Ga9", "space_group": "P6/mmm", "property": "plasma frequency and Fermi velocity", "method": {"name": "r²SCAN", "program": "The DFT code and BoltzTraP2 26.3.1", "known_error": "In our tests on 28 metals, its plasma frequencies missed the measured ones by 13% in the median and were mostly too high, most of all in the magnets Fe and FeSn, at 1.7 and 2.6 times the measured."}, "notes": ["BoltzTraP2 interpolated the bands from 120 irreducible k-points. The sums over the Fermi surface are at 300 K, without spin–orbit coupling. The plasma frequency is Drude's, unscreened. All electrons are taken to have one mean free path λ, which isn't calculated. Correlations that make electrons heavier are left out.", "These are the figures of the magnetic order that is given, and can change much with that order.", "The remaining notes are on the crystal's structure and ground state.", "r²SCAN puts the magnetic metals Cr, Fe and Co too low in energy beside many of their compounds, so one that has been made can seem unstable, most of all where that element is among its competing phases.", "r²SCAN can give a metal moments that are too large, or that the real one lacks, and can choose the wrong order."], "values": {"plasma_frequency_eV": 2.4, "rms_fermi_velocity_1e5_m_per_s": 5.66, "resistivity_times_mean_free_path_1e-16_ohm_m2": 52.7, "lowest_plasma_frequency_eV": 2.25, "highest_plasma_frequency_eV": 2.68, "resistivity_times_mean_free_path_along_best_axis_1e-16_ohm_m2": 33.1, "resistivity_times_mean_free_path_along_worst_axis_1e-16_ohm_m2": 74.9}, "structure": {"cell": {"a": 7.976, "c": 3.759}, "sites": [["Sr", "1a", 0, 0, 0], ["Fe", "2c", "1/3", "2/3", 0], ["Ga", "3f", 0.5, 0, 0], ["Ga", "6m", 0.2062, 0.4124, 0.5]], "relaxed_in": "r²SCAN", "starting_structure": "a calculated one from the Alexandria database"}, "ground_state": {"method": "r²SCAN", "program": "dft", "energy_above_hull_meV_per_atom": 53, "magnetic_order": "antiferromagnetic"}, "notes_on_the_results": {"notes": ["The plasma frequency is 2.25 eV in the ab plane and 2.68 along c, with a root mean square of 2.40. On their own k-mesh, these sums have 0.12 states per eV and atom at the Fermi level.", "The resistivity times λ is 74.9 × 10⁻¹⁶ Ω m² in the ab plane and 33.1 along c, with a harmonic mean of 52.7."]}, "run_times": {"this_property": ["r²SCAN single point with band energies, 3 runs (12 atoms, 637 k-points, spin-polarised): from 29 s (bands at 49 k-points) to 73 s (bands at 320 k-points) on 16 vCPUs (AMD EPYC), summing to 2.3 min.", "BoltzTraP2, band interpolation and Boltzmann transport, 2 runs (12 atoms, 8 bands): 6 s (49 irreducible k-points) and 6 s (120 irreducible k-points) on 4 vCPUs (AMD EPYC).", "Together these used 38 vCPU-minutes."]}}